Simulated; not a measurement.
{"material": "amorphous Ta₅₈Si₂₅Hf₁₇ oxide", "nominal_atomic_percent": {"Hf": 5.17, "O": 69.6, "Si": 7.6, "Ta": 17.63}, "how_its_cells_were_made": "The learned potential PET-MAD-S 1.6 cooled 6 melts of about 102 atoms (starting temperature 4300 to 4500 K) at 95 to 99 K/ps, with its pressure corrected to DFT's, to 45% of their starting temperature, and then to 300 K in a few ps. VASP, in r²SCAN+rVV10 without spin, then relaxed each glass's atoms and volume at 0 K. Springs kept the hot anions from pairing. So fast a quench leaves more disorder than a real glass has, and the composition may really crystallise or unmix.", "cells": 6, "density": {"method": "The volume that VASP's r²SCAN+rVV10 gave after the learned potential's quench.", "known_error": "It was 4% from the measured density (root mean square) in 45 oxide glasses and dense films.", "g_per_cm3": 6.21}, "thermal_conductivity": {"method": "Calculated by the harmonic theory of Allen and Feldman, in r²SCAN+rVV10 without spin, by our plane-wave PAW DFT code. That relaxed each cell's atoms again at its volume, to 0.003 eV/Å, and found its force constants by perturbation theory, at 500 eV and Γ. They were interpolated to 4×4×4 wavevectors, with the long-ranged forces of the Born charges. A mode's diffusivity sums its couplings to the others by the heat flux, and we gave that sum's delta function a Gaussian's standard deviation of 1.1 to 1.2 meV, which is four spacings of the lower half of the modes. The modes have Bose–Einstein statistics, and the structure is frozen at every temperature. Anharmonicity, the long free paths of sound waves, any electrons' heat and a film's interfaces are left out.", "known_error": "It usually reads low, and it failed its check on films. For about 55 bulk oxide glasses at room temperature, it gave a median 0.8 of the measured value, and 0.65 to 1.1 for eight in ten. About a quarter of those were measured as diffusivities, which we multiplied by our own heat capacities. For 19 oxide and nitride films the median was 0.8 too, but that range was 0.5 to 1.6, and it predicted the changes between one laboratory's films no better than assuming none. In–Zn and In–Ga–Zn oxides read 0.45 to 0.75, and no oxide of Hf or Zr could be checked. Other temperatures are nearly unchecked, and the cold values can be much lower still, as Si₃N₄'s was at 100 K.", "numerical_tests": "In tests on three to fourteen oxide cells each, other k-points, a higher cutoff or HSE06 moved the value at 300 K by under 2%. Twice the atoms moved Al₂O₃'s by 2%, and SiO₂'s by −1 ± 8%. VASP's force constants, with our own sum, agreed within 3% in two cells.", "cautions": ["Some of these results are doubtful; see the notes after them."], "at_300_k_w_per_m_k": 0.594, "its_standard_error_over_the_cells": 0.02, "by_cell_at_300_k_w_per_m_k": {"1": 0.559, "2": 0.553, "3": 0.703, "4": 0.577, "5": 0.578, "6": 0.594}, "thermal_diffusivity_at_300_k_mm2_per_s": 0.295, "by_temperature_w_per_m_k": {"100 K": 0.322, "150 K": 0.423, "200 K": 0.496, "250 K": 0.552, "300 K": 0.594, "400 K": 0.652, "500 K": 0.688, "600 K": 0.711}, "notes_on_the_results": {"cautions": ["In cells 3, 4 and 6, some interpolated modes away from Γ are imaginary, and are left out."]}}, "minimum_thermal_conductivity": {"method": "Cahill and Pohl's formula, for comparison, with the speeds of sound from Voigt's averages of VASP's r²SCAN+rVV10 elastic constants. For those a learned potential proposed how the ions follow a strain.", "known_error": "For about 75 oxides and nitrides, the value at 300 K was a median 1.0 times the measured one, and 0.7 to 1.6 for eight in ten. Such cells' Young's moduli average about a fifth under the measured ones, so the speeds are probably a tenth low.", "longitudinal_and_transverse_speeds_km_per_s": [3.86, 2.25], "at_300_k_w_per_m_k": 0.73, "at_high_temperature_w_per_m_k": 0.78}, "thermodynamics": {"method": "Our harmonic sums over the same r²SCAN+rVV10 modes of our DFT code, at constant volume.", "known_error": "They weren't checked against measurements. They leave out anharmonicity, expansion, the glass transition and the configurational entropy.", "heat_capacity_j_per_g_k": {"100 K": 0.138, "150 K": 0.203, "200 K": 0.253, "250 K": 0.293, "300 K": 0.324, "400 K": 0.367, "500 K": 0.394, "600 K": 0.411}, "vibrational_entropy_at_300_k_j_per_k_and_mole_of_atoms": 19.3, "zero_point_energy_mev_per_atom": 78.7}, "vibrations": {"method": "Our sums over the same harmonic r²SCAN+rVV10 modes and Allen–Feldman diffusivities of our DFT code, with the cells pooled. A participation ratio is 1 where all atoms share a mode's energy equally.", "known_error": "They weren't checked against measurements. In four cells of various glasses, VASP's wavenumbers agreed within about 5 cm⁻¹ (root mean square). So small a cell describes the lowest band poorly, and overstates a localised mode's participation ratio.", "columns": ["per cent of the modes", "their mean diffusivity in mm²/s", "per cent of the conductivity at 300 K", "their mean participation ratio at Γ", "per cent of the infrared intensity at Γ, by the Born charges of every cell"], "by_wavenumber_per_cm": {"0 to 100": [10.6, 0.52, 26.4, 0.25, 0.5], "100 to 200": [16.4, 0.337, 25.5, 0.35, 3.2], "200 to 300": [14.7, 0.265, 16.6, 0.37, 7.5], "300 to 400": [13.3, 0.245, 12.5, 0.34, 12.0], "400 to 500": [11.1, 0.182, 6.8, 0.25, 9.7], "500 to 600": [8.0, 0.137, 3.1, 0.18, 10.2], "600 to 700": [7.1, 0.192, 3.1, 0.16, 17.7], "700 to 800": [5.0, 0.276, 2.5, 0.16, 12.9], "800 to 900": [4.4, 0.29, 1.8, 0.18, 9.4], "900 to 1000": [4.4, 0.206, 1.0, 0.14, 8.2], "1000 to 1100": [4.1, 0.206, 0.7, 0.11, 7.2], "1100 to 1200": [0.8, 0.074, 0.0, 0.04, 1.2], "1200 to 1300": [0.1, 0.08, 0.0, 0.03, 0.2]}}, "dielectric_response": {"method": "Perturbation theory in r²SCAN+rVV10 by our DFT code, on a shifted 2×2×2 mesh, with the ions' part from the harmonic modes at Γ. One soft mode can dominate that part in a cell, so these are medians over every cell.", "known_error": "These weren't themselves checked against measurements. In 356 oxide cells both constants were a median 2% above those of a method in VASP, whose static constant erred by about 25% against measured oxides. That one was 1.6 to 1.8 times too high for five of nine films with much La or Zr, and only 0.4 to 0.6 of the four highest measured constants, those of Nb₂O₅, SrTa₂O₆, LaLuO₃ and a bismuth borate.", "electronic_dielectric_constant": 3.5, "static_dielectric_constant": 12.9, "mean_born_charges_e": {"Hf": 4.97, "O": -2.22, "Si": 3.81, "Ta": 5.65}}, "run_times": ["r²SCAN+rVV10 relaxation, perturbation theory with a field and Allen–Feldman sums in our DFT code, 6 runs (102 atoms): 660 to 884 s each on 16 vCPUs (AMD EPYC)."]}